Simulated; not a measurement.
{"material": "a (110) superlattice of rock-salt SrO and BaO, with 2 and 1 planes of cations in turn, stress-free", "wanted": "its permittivity, soft modes and gap, as a capacitor's dielectric", "series": ["a (hkl) superlattice of rock-salt SrO and BaO, with 2 and 1 planes of cations in turn, stress-free: the layers' plane changes", "a (110) superlattice of rock-salt SrO and BaO, stress-free: the number of planes of each changes"], "method": "Plane-wave PAW DFT in VASP 6.6.1 (a patched build, r10), at 0 K and without spin, in a neutral periodic cell, Sr₈Ba₄O₁₂. It has a cutoff of 600 eV, mostly the GW potentials, a correction for Pulay stress, and 9 k-points, moved a quarter of a step off Γ. The learned potential PET-MAD searched for distortions from 34 shaken starts, and PBEsol relaxed its lowest minimum. Each functional relaxed the atoms and the lattice itself, and went on downhill wherever a vibration at Γ was unstable, alone or with a strain, whose stiffness was taken from the learned potential. So only distortions with this cell's period were tried. Force constants are by central differences: along all 69 directions in PBEsol, and along the soft and polar ones (17 in r²SCAN+rVV10 and 17 in the LDA) in the others, with PBEsol's between the rest. Optical permittivities and Born charges are by perturbation theory, which VASP doesn't have for meta-GGAs. So each permittivity that is labelled r²SCAN+rVV10 has that functional's structure and forces, but PBEsol's optical part and Born charges on that structure. For fields of 1 MV/cm, the atoms are relaxed at fixed strain under the field's forces on their zero-field Born charges, with the symmetry that the field leaves. Gaps are on a finer mesh through Γ. A hybrid's is for the r²SCAN+rVV10 structure, as PBEsol's gap there plus the hybrid's change from it on a coarse mesh. The dielectric-dependent hybrid is PBE0 with its share of exact exchange set to 1 over PBEsol's mean optical permittivity there.", "definitions": "Permittivities are relative and at fixed strain, for one domain with classical ions at 0 K, and have no part from moving walls, hopping defects or carriers. a, b and c are the conventional axes of the ideal rock-salt structure, as this cell deforms them. Where it shears them, values along a, b and c are along the three perpendicular directions that lie nearest to them. A mean is a third of the trace. A numerical range is for every force constant being 0.1 eV/Å² stiffer or softer, and a permittivity is given as over a value where a direction that carries a dipole is too flat to resolve. The permittivity between two fields is the change in electric displacement over the change in field, each applied to the relaxed cell. An axis's soft mode is the lowest transverse vibration that gives at least a tenth of the ions' permittivity along it, or else the one that gives most. Where several give about a tenth, a slight change in the forces can change which that is. A negative frequency is an imaginary one. A polar distortion is one that allows a polarisation which the ions on their ideal sites wouldn't, and may be only a dopant's off-centring. Shifts are from the nearest ideal sites, less the anions' mean shift. Their polarisation has no part from the electrons, and includes that of the atoms that move around a dopant or vacancy, which isn't ferroelectricity. Space groups hold within 0.012 Å, and coordinations are Hoppe's effective ones. A cell's framework is the bonds of the cations on Sr's sites, up to 1.3 times each one's mean length. The cell counts as its phase while it keeps most of the ideal framework's bonds, gains few others, and keeps roughly its shape, so it may be tilted, distorted, or rebuilt around a dopant.", "known_errors": ["Against measurements, where the first method is judged by marks that were set beforehand. In these checks alone, a cell with any polar distortion counts as having a 1/ε of 0, since none of the measured crystals is ferroelectric.", "1/ε of rock-salt oxides at room temperature, in r²SCAN+rVV10, PBEsol and the LDA: 4 values are off by a mean 20%, 32% and 29%, or with signs −18%, −32% and −27% (mark 20%). That passes.", "1/ε between undoped oxides or their axes, in r²SCAN+rVV10, PBEsol and the LDA: 20 changes are off by 23%, 24% and 26% of their mean size (mark 50%); the sign is right in 20, 20 and 20 of 20 (mark 80%). That passes. Scored again afterwards, with each polar cell's own permittivity: 20 changes are off by 24%, 26% and 26% of their mean size; the sign is right in 20, 19 and 20 of 20.", "The permittivity in a field has no check against measurements for such oxides.", "Undoped oxides' soft modes at room temperature, in r²SCAN+rVV10, PBEsol and the LDA: 11 values are off by a mean 17%, 27% and 15%, or with signs −14%, −27% and −9% (mark 15%). That misses.", "Undoped oxides' lattice constants at room temperature, in r²SCAN+rVV10, PBEsol and the LDA: 12 values are off by a mean 0.2%, 0.3% and 1.2%, or with signs −0.2%, −0.3% and −1.2% (mark 0.5%). That passes.", "Undoped oxides' optical permittivity, which for the first method is PBEsol's on its structure, in r²SCAN+rVV10, PBEsol and the LDA: 7 values are off by a mean 15%, 16% and 15%, or with signs 15%, 16% and 15% (mark 10%). That misses.", "Undoped oxides' gaps, mostly optical ones, in HSE06, the dielectric-dependent hybrid, r²SCAN+rVV10, PBEsol and the LDA: 18 values are off by a mean 8%, 6%, 29%, 42% and 40%, or with signs −2.6%, 3.0%, −29%, −42% and −40% (mark 10%); 11 changes are off by 38%, 20%, 38%, 48% and 43% of their mean size (mark 50%); the sign is right in 10, 11, 10, 9 and 10 of 11 (mark 80%). That passes.", "No superlattice has a check against measurements.", "A finer k-mesh moved a soft mode's force constant by up to 0.1 eV/Å² in rutile, anatase and SrTiO₃, which is about 3% of a permittivity of 100, and 30% of one of 1,000. Equivalent axes can differ by as much. Four cases were repeated whole on finer meshes, which moved their gaps by under 1%.", "In the first 63 repeats in Quantum ESPRESSO, with other potentials, PBEsol's 1/ε differed by a median 3%. Soft crystals differed more: KTaO₃'s permittivity was about 330 here and 2,500 there, and BaO's 109 and 75.", "The learned potential slightly favours polar forms. Of the first 135 cells that were searched again from another seed, two ended lower, by 1 and 4 meV per formula unit. "], "static_permittivity_normal_to_the_layers": {"r²SCAN+rVV10": 23.8, "PBEsol": 29.7, "LDA": 27.9}, "static_permittivity_along_a_b_c": {"r²SCAN+rVV10": [28.0, 28.0, 27.7], "PBEsol": [37.1, 37.1, 35.6], "LDA": [37.7, 37.7, 33.6]}, "mean_static_permittivity": {"r²SCAN+rVV10": 27.9, "PBEsol": 36.6, "LDA": 36.3}, "principal_static_permittivities": {"r²SCAN+rVV10": [23.8, 27.7, 32.2], "PBEsol": [29.7, 35.6, 44.6], "LDA": [27.9, 33.6, 47.5]}, "optical_permittivity_along_a_b_c": {"PBEsol on the r²SCAN+rVV10 structure": [4.02, 4.02, 4.05], "PBEsol": [4.02, 4.02, 4.05], "LDA": [4.03, 4.03, 4.06]}, "normal to the layers": {"static_permittivity's_numerical_range": {"r²SCAN+rVV10": [23.2, 24.5], "PBEsol": [28.6, 30.8], "LDA": [27.0, 28.8]}, "permittivity_between_fields_of_±1_MV_per_cm": {"r²SCAN+rVV10": 23.8, "PBEsol": 29.5, "LDA": 27.9}, "polarisation_gained_in_each_field_uC_per_cm2": {"r²SCAN+rVV10": [2.02, 2.02], "PBEsol": [2.52, 2.52], "LDA": [2.38, 2.38]}, "energy_stored_in_each_field_J_per_cm3": {"r²SCAN+rVV10": [1.01, 1.01], "PBEsol": [1.26, 1.26], "LDA": [1.2, 1.2]}}, "soft_mode_along_a_b_c_per_cm": {"r²SCAN+rVV10": [77, 77, 149], "PBEsol": [71, 71, 129], "LDA": [67, 67, 134]}, "its_share_of_the_ions'_permittivity": {"r²SCAN+rVV10": [0.22, 0.22, 0.88], "PBEsol": [0.29, 0.29, 0.89], "LDA": [0.36, 0.36, 0.75]}, "the_cell's_lowest_and_highest_optical_vibration_per_cm": {"PBEsol": [50, 436]}, "gap_eV": {"r²SCAN+rVV10": 2.86, "PBEsol": 2.36, "LDA": 2.22, "HSE06": 3.93, "dielectric-dependent hybrid": 4.64}, "dielectric-dependent_hybrid's_share_of_exact_exchange": 0.248, "space_group": {"r²SCAN+rVV10": "Immm", "PBEsol": "Immm", "LDA": "Immm"}, "a_b_c_A": {"r²SCAN+rVV10": [5.27, 5.27, 5.282], "PBEsol": [5.249, 5.249, 5.261], "LDA": [5.194, 5.194, 5.206]}, "angles_deg": {"r²SCAN+rVV10": [90.0, 90.0, 89.5], "PBEsol": [90.0, 90.0, 89.6], "LDA": [90.0, 90.0, 89.5]}, "volume_per_formula_unit_A3": {"r²SCAN+rVV10": 36.68, "PBEsol": 36.25, "LDA": 35.11}, "mean_polar_shift_of_Sr_along_a_b_c_A": {"r²SCAN+rVV10": [0.0, 0.0, 0.0], "PBEsol": [0.0, 0.0, 0.0], "LDA": [0.0, 0.0, 0.0]}, "what_explains_them_in_r²SCAN+rVV10": {"by_element": {"Sr": {"mean_bond_A": 2.601, "shortest_bond_A": 2.532, "coordination": 5.9, "largest_shift_A": 0.02, "mean_PBEsol_born_charge_along_a_b_c_e": [2.48, 2.48, 2.41]}, "Ba": {"mean_bond_A": 2.696, "shortest_bond_A": 2.641, "coordination": 6.0, "largest_shift_A": 0.0, "mean_PBEsol_born_charge_along_a_b_c_e": [2.7, 2.7, 2.9]}, "O": {"largest_shift_A": 0.13, "mean_PBEsol_born_charge_along_a_b_c_e": [-2.55, -2.55, -2.57]}}, "framework's_bonds": {"ideal": 72, "lost": 0, "new": 0}, "valence_edge": {"over_the_mean_potential_at_the_oxygen_cores_eV": 121.34, "elements'_shares": {"O": 0.87, "Ba": 0.12}}, "conduction_edge": {"over_the_mean_potential_at_the_oxygen_cores_eV": 124.21, "elements'_shares": {"Sr": 0.66, "Ba": 0.32}}}, "changes": {"from": "rock-salt SrO, stress-free", "1000 over the mean static permittivity": {"r²SCAN+rVV10": -22.9, "PBEsol": -23.6, "LDA": -26.6, "methods_agree_on_the_sign": "yes"}, "the gap, in eV": {"r²SCAN+rVV10": -0.89, "PBEsol": -0.83, "LDA": -0.89, "HSE06": -0.88, "dielectric-dependent hybrid": -0.98, "methods_agree_on_the_sign": "yes"}}, "r²SCAN+rVV10_structure": {"cell_A": [[0.0, 0.0, 5.282], [5.248, -5.248, 0.0], [10.563, 5.314, 0.0]], "fractional_positions": {"Sr": "0.0000 0.4992 0.0016; 0.0000 0.9992 0.0016; 0.5000 0.1675 0.1651; 0.5000 0.6675 0.1651; 0.5000 0.9992 0.5016; 0.5000 0.4992 0.5016; 0.0000 0.1675 0.6651; 0.0000 0.6675 0.6651", "Ba": "0.0000 0.8333 0.3333; 0.0000 0.3333 0.3333; 0.5000 0.3333 0.8333; 0.5000 0.8333 0.8333", "O": "0.5000 0.4941 0.0117; 0.0000 0.1725 0.1550; 0.5000 0.9941 0.0117; 0.5000 0.8333 0.3333; 0.0000 0.6725 0.1550; 0.5000 0.1725 0.6550; 0.0000 0.4941 0.5117; 0.0000 0.9941 0.5117; 0.5000 0.3333 0.3333; 0.0000 0.8333 0.8333; 0.0000 0.3333 0.8333; 0.5000 0.6725 0.6550"}}, "run_times": ["a search with the learned potential PET-MAD, 3 runs (16 to 24 atoms): 40 to 72 s each on 16 vCPUs (AMD EPYC).", "PBEsol relaxation in VASP, 6 runs (16 to 24 atoms): 122 to 498 s each on 16 vCPUs (AMD EPYC).", "PBEsol forces on displaced atoms in VASP, 3 runs (16 to 24 atoms): 356 to 1,458 s each on 16 vCPUs (AMD EPYC).", "r²SCAN+rVV10 relaxation in VASP, 3 runs (16 to 24 atoms): 811 to 1,218 s each on 16 vCPUs (AMD EPYC).", "PBEsol permittivity and Born charges by perturbation theory in VASP, 4 runs (16 to 24 atoms): 752 to 1,336 s each on 16 vCPUs (AMD EPYC, Intel Xeon).", "r²SCAN+rVV10 forces on displaced atoms in VASP, 5 runs (16 to 24 atoms): 663 to 1,448 s each on 16 vCPUs (AMD EPYC, Intel Xeon).", "r²SCAN+rVV10 relaxation under constant forces in VASP (24 atoms): 796 s on 16 vCPUs (AMD EPYC).", "r²SCAN+rVV10 levels on a fine mesh in VASP (24 atoms): 899 s on 16 vCPUs (AMD EPYC).", "PBEsol relaxation under constant forces in VASP (24 atoms): 306 s on 16 vCPUs (AMD EPYC).", "PBEsol levels on a fine mesh in VASP, 4 runs (16 to 24 atoms): 141 to 643 s each on 16 vCPUs (AMD EPYC, Intel Xeon).", "LDA relaxation in VASP, 3 runs (16 to 24 atoms): 287 to 1,022 s each on 16 vCPUs (AMD EPYC).", "LDA forces on displaced atoms in VASP, 3 runs (16 to 24 atoms): 158 to 811 s each on 16 vCPUs (AMD EPYC, Intel Xeon).", "LDA permittivity and Born charges by perturbation theory in VASP (24 atoms): 1,256 s on 16 vCPUs (AMD EPYC).", "LDA relaxation under constant forces in VASP (24 atoms): 382 s on 16 vCPUs (AMD EPYC).", "LDA levels on a fine mesh in VASP (24 atoms): 542 s on 16 vCPUs (AMD EPYC).", "HSE06 single point in VASP, 3 runs (16 to 24 atoms): 338 to 953 s each on 32 vCPUs (AMD EPYC).", "dielectric-dependent hybrid single point in VASP (24 atoms): 1,005 s on 32 vCPUs (AMD EPYC)."]}